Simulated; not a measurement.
{"formula": "CaLa2Se4", "space_group": "Cmcm", "property": "spin–orbit splittings at the band edges", "method": {"name": "r²SCAN with spin–orbit coupling", "program": "dft", "known_error": "In our tests on 11 semiconductors with no atom heavier than tellurium, r²SCAN's split-off energies were typically 5% under the measured ones (in Carrier and Wei, arXiv:cond-mat/0403409), while its gaps are usually too narrow, and its spin splittings have had only one test against measurement (Sakano et al., arXiv:1205.3005)."}, "notes": ["The bands, and so the gap, were made self-consistent with spin–orbit coupling, with no atom moved.", "The crystal has an inversion, which with time reversal keeps every level twofold, so no band's spins are split.", "Coordinates of k are in the reciprocal axes of the conventional cell.", "The remaining notes are on the crystal's structure and ground state.", "The gap in r²SCAN+rVV10 is typically 20 to 30% too narrow, by our tests."], "caution": "Some of these results are doubtful; see the notes after them.", "structure": {"cell": {"a": 4.211, "b": 14.071, "c": 14.222}, "sites": [["Ca", "4c", 0, 0.1158, 0.25], ["La", "8f", 0, 0.3663, 0.0742], ["Se", "4a", 0, 0, 0], ["Se", "4c", 0, 0.4736, 0.25], ["Se", "8f", 0, 0.2759, 0.6218]], "relaxed_in": "r²SCAN+rVV10", "starting_structure": "a calculated one from the Alexandria database"}, "values": {"r²SCAN_gap_without_the_coupling_eV": 1.6, "r²SCAN_gap_with_the_coupling_eV": 1.55, "valence_top_at": "Γ", "conduction_bottom_at": "zone-boundary point k = (0, 1, 0)", "valence_spin_splitting_meV": 0, "valence_spin_splitting_coefficient_α_eV_Å": 0, "conduction_spin_splitting_meV": 0, "conduction_spin_splitting_coefficient_α_eV_Å": 0}, "ground_state": {"method": "r²SCAN+rVV10", "program": "dft", "energy_above_hull_meV_per_atom": 113, "magnetic_order": "none"}, "notes_on_the_results": {"notes": ["Without the coupling, the valence edge at Γ has three levels within 334 meV. With it, the second pair of levels there lies 252 meV lower than the first, and the third 393 meV lower. The closest fit to one threefold level has a split-off energy of 167 meV. That doesn't count as a value, since levels so far apart may be unrelated, and fit by chance.", "Without the coupling, the conduction edge isn't a threefold level that lies clear of the other bands, so it gets no split-off energy.", "The remaining notes are on the crystal's structure and ground state.", "Another structure of this formula, one built by analogy with a form of SrLa₂Se₄, in space group I-42d, lies 108 meV per atom below the crystal."]}, "run_times": {"this_property": ["r²SCAN single point, 2 runs (14 atoms): 9 s (24 k-points) and 31 s (96 k-points) on 4 vCPUs (Intel Xeon).", "r²SCAN single point with band energies (14 atoms, 24 k-points, bands at 60 k-points): 19 s on 16 vCPUs (Intel Xeon).", "r²SCAN single point with band energies (14 atoms, 24 k-points, bands at 11 k-points): 22 s on 4 vCPUs (Intel Xeon).", "r²SCAN+SOC single point with band energies (14 atoms, 24 k-points, with a search for the band edges over many further k-points): 47 s on 16 vCPUs (Intel Xeon).", "Together these used 22 vCPU-minutes."]}}